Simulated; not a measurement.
{"property": "how strain changes a hop's barrier", "host": "fcc Cu", "formula": "Cu", "defect": "Cr on a site of Cu paired with a vacancy of Cu", "symbol": "Cr_Cu–v_Cu", "method": "Plane-wave PAW DFT, in a supercell of 108 sites with 4×4×4 k-points, Methfessel–Paxton smearing of 0.2 eV and the defect's own symmetry, at 0 K and without vibrations, dispersion or spin–orbit coupling. The starts are the lowest form and the highest saddle of the lowest path for long-range travel that a search with elastic bands had found in r²SCAN, without strain and with an older build. That path keeps the vacancy within 3.6 Å of the guest. PBEsol relaxed the atoms to 0.005 eV/Å without strain, and to 0.01 at each strain of the series. The saddle, to twice those forces, came from a minimum-mode search on 2×2×2 k-points that tested its curvature and order once but not its ends, and was mostly followed by relaxations across that mode and our own Newton steps along it. r²SCAN and RPBE each moved the atoms again, without strain. Each method has its own lattice and elastic constants, and its cutoff's middle is 390 eV in PBEsol, 570 eV in r²SCAN and 390 eV in RPBE. Each relaxed cell was searched for lower electronic states of that symmetry. A strained one starts from the unstrained structure and magnetic order, so another form may come lower under strain. Dipoles come from the stress less the perfect supercell's, averaged over the defect's own symmetry.", "known_error": "This kind missed its check against measurements. The main methods missed five measured migration volumes, all small and four of them in metals, by 93% of their mean size on average, and one in its sign. PBEsol came within 15% on average of ten activation volumes of diffusion in Cu, Ag, Au and Al, but those are mostly the vacancy's formation. Five interstitials' anisotropies at rest in bcc metals came within 4% on average, though four were measured only as one range. No compound or saddle's anisotropy was checked. The k-mesh suits the barrier and the migration volume, in which its error mostly cancels, but is coarse for each state's own relaxation volume and dipole. ", "definitions": "Strain and stress are positive in tension. The conventional cell's a lies along x and its b in the plane of x and y, and tensors are listed as xx, yy, zz, yz, xz and xy. The elastic dipole is minus the formation energy's slope in the strain, with the atoms' chemical potentials fixed. The relaxation volume is that energy's slope in the pressure, where 1 Å³ is 6.24 meV/GPa. It's the crystal's change of volume at a fixed number of sites. An atom's listed neighbours are only its nearest, and may leave out bonds that are over about a tenth longer. So these volumes and the series leave out the new site that a vacancy's atom may take elsewhere, which its formation volume and enthalpy would include. The barrier is the saddle's energy over the lowest form's, which needn't lie beside it, and leaves out the defect's formation. The migration dipole is the saddle's less the mean over the lowest form's orientations, and a positive migration volume means that pressure raises the barrier. Under biaxial strain the crystal is a film on the named plane with a free face, and under uniaxial stress a bar along the named direction with free sides, both by linear elasticity. Slopes are for the printed orientation under each equivalent plane or direction. The series takes at each sign the one that lowers the energy most, as if the defect could turn, and does so for the form and the saddle separately, so it gives the easiest copy of this hop, which needn't be enough for long-range travel. The barrier's slopes hold only while a strain splits the lowest form's orientations by less than kT.", "notes": ["Another saddle on the path lay within 0.15 eV of this one, and could become the highest under strain.", "Another form lay within 0.15 eV of the lowest, and could fall below it under strain."], "host_crystal": {"space_group": "Fm-3m", "a_b_c_Å": {"PBEsol": [3.563, 3.563, 3.563], "r²SCAN": [3.576, 3.576, 3.576], "RPBE": [3.673, 3.673, 3.673]}, "volume_per_atom_Å3": {"PBEsol": 11.31, "r²SCAN": 11.43, "RPBE": 12.39}, "bulk_modulus_GPa": {"PBEsol": 168, "r²SCAN": 162, "RPBE": 124}, "elastic_constants_in_PBEsol_GPa": {"C11": 210, "C12": 148, "C44": 93}}, "lowest_form": {"structure_in_PBEsol": {"point_group_within_0.04_Å": "mm2", "in_words": "One Cr has 11 Cu at 2.51 to 2.61 Å, and lies on a site of Cu, which in the perfect crystal has 12 neighbours at a mean 2.52 Å. A site of Cu, which in the perfect crystal has 12 neighbours at a mean 2.52 Å, is empty, with 1 Cr at 2.41 Å and 11 Cu at 2.46 to 2.54 Å from its middle. The largest moments, in μB, are 3.12 on Cr.", "nearest_atoms_Å": ["Cr -0.85 -0.85 0.00", "Cu -0.90 2.59 0.00", "Cu 2.59 -0.90 0.00", "Cu 2.61 2.61 0.00", "Cu 0.85 2.61 1.77", "Cu 2.61 0.85 1.77", "Cu 0.85 2.61 -1.77", "Cu 2.61 0.85 -1.77", "Cu 0.88 -0.92 1.82", "Cu -0.92 0.88 1.82", "Cu 0.88 -0.92 -1.82", "Cu -0.92 0.88 -1.82", "Cu -2.71 0.87 0.00", "Cu 0.87 -2.71 0.00", "Cu -2.71 -0.92 1.79", "Cu -0.92 -2.71 1.79", "Cu -2.71 -0.92 -1.79", "Cu -0.92 -2.71 -1.79", "Cu -2.70 -2.70 0.00"]}, "change_in_the_cell's_moment_μB": {"PBEsol": 4.0, "r²SCAN": 4.3, "RPBE": 4.3}, "guest's_moment_μB": {"PBEsol": 3.1, "r²SCAN": 3.5, "RPBE": 3.4}, "Bader_charges_and_volumes_in_PBEsol": "Cr +0.68 e and 11.6 Å³", "elastic_dipole_eV": {"PBEsol": [-1.7, -1.7, -0.3, 0.0, 0.0, -0.6], "r²SCAN": [-0.5, -0.5, 1.2, 0.0, 0.0, -0.9], "RPBE": [-0.8, -0.8, 0.5, 0.0, 0.0, -0.6]}, "relaxation_volume_Å3": {"PBEsol": -1.2, "r²SCAN": 0.0, "RPBE": -0.4}}, "saddle": {"structure_in_PBEsol": {"point_group_within_0.04_Å": "m", "in_words": "One Cr has 12 Cu at 2.49 to 2.69 Å, and lies on a site of Cu, which in the perfect crystal has 12 neighbours at a mean 2.52 Å. One Cu lies between the sites, with 4 Cu at 2.33 to 2.34 Å. A site of Cu, which in the perfect crystal has 12 neighbours at a mean 2.52 Å, is empty, with 1 Cr at 2.39 Å and 10 Cu at 2.42 to 2.65 Å from its middle. A site of Cu, which in the perfect crystal has 12 neighbours at a mean 2.52 Å, is empty, with 11 Cu at 2.40 to 2.65 Å from its middle. The largest moments, in μB, are 3.07 on Cr.", "nearest_atoms_Å": ["Cr -1.93 -0.62 0.00", "Cu 0.64 0.22 0.00", "Cu 1.57 1.11 1.94", "Cu 1.57 1.11 -1.94", "Cu -0.26 -0.72 1.95", "Cu -0.26 -0.72 -1.95", "Cu -0.17 -2.39 0.00", "Cu 1.49 2.77 0.00", "Cu 3.22 1.04 0.00", "Cu -1.98 2.81 0.00", "Cu 3.28 -2.44 0.00", "Cu -0.24 2.83 1.78", "Cu 3.28 -0.69 1.78", "Cu -0.24 2.83 -1.78", "Cu 3.28 -0.69 -1.78", "Cu 1.53 -2.44 1.78", "Cu 1.53 -2.44 -1.78", "Cu -2.01 1.10 1.82", "Cu -2.01 1.10 -1.82", "Cu -3.81 1.10 0.00"]}, "change_in_the_cell's_moment_μB": {"PBEsol": 4.0, "r²SCAN": 4.3, "RPBE": 4.2}, "guest's_moment_μB": {"PBEsol": 3.1, "r²SCAN": 3.5, "RPBE": 3.4}, "Bader_charges_and_volumes_in_PBEsol": "Cr +0.68 e and 11.2 Å³; Cu +0.03 e and 13.4 Å³", "elastic_dipole_eV": {"PBEsol": [-1.3, -2.2, 4.8, 0.0, 0.0, -0.2], "r²SCAN": [0.3, -1.0, 6.0, 0.0, 0.0, -0.5], "RPBE": [-0.3, -1.2, 4.9, 0.0, 0.0, -0.2]}, "relaxation_volume_Å3": {"PBEsol": 0.4, "r²SCAN": 1.7, "RPBE": 1.4}}, "hop": {"largest_moves_between_its_ends": "Cu by (-1.7, 1.8, 0.0) Å", "barrier_eV": {"PBEsol": 0.74, "r²SCAN": 0.74, "RPBE": 0.62}, "migration_dipole_eV": {"PBEsol": [0.0, -1.0, 6.0, 0.0, 0.0, -0.2], "r²SCAN": [0.2, -1.0, 5.9, 0.0, 0.0, -0.5], "RPBE": [0.0, -0.9, 5.2, 0.0, 0.0, -0.2]}, "migration_volume_Å3": {"PBEsol": 1.6, "r²SCAN": 1.7, "RPBE": 1.8}, "slopes_of_the_barrier": {"meV_per_%_of_biaxial_strain": {"(1 1 1), (1 1 -1)": {"PBEsol": -23, "r²SCAN": -28, "RPBE": -21}, "(1 -1 -1), (1 -1 1)": {"PBEsol": -19, "r²SCAN": -17, "RPBE": -16}}, "meV_per_%_of_strain_under_uniaxial_stress": {"[1 0 0]": {"PBEsol": 21, "r²SCAN": 18, "RPBE": 18}, "[0 1 0]": {"PBEsol": 35, "r²SCAN": 36, "RPBE": 30}, "[0 0 1]": {"PBEsol": -64, "r²SCAN": -62, "RPBE": -55}}}, "classical_rates_with_an_assumed_prefactor_of_1e13_per_s": {"at_400_°C": {"log10_of_hops_per_s": {"PBEsol": 7.5, "r²SCAN": 7.4, "RPBE": 8.4}, "factor_at_1_GPa_of_pressure": {"PBEsol": 0.84, "r²SCAN": 0.83, "RPBE": 0.82}, "range_of_the_methods_in_decades": 0.9}}}, "agreement_of_the_methods": "Each of the defect's volumes and slopes has 3 methods. Of the 8 that aren't close to zero, they differ on the sign of 1 (the volume of the lowest form), and their range is a median 16% of the largest size.", "series_in_PBEsol": {"hydrostatic_pressure": {"volume_change_%": [-1.5, 0.0, 1.5], "pressure_GPa": [2.62, 0.0, -2.42], "lowest_form": {"mean_distance_from_Cr_to_its_11_nearest_Cu_Å": [2.535, 2.549, 2.564], "mean_distance_from_an_empty_site_of_Cu_to_its_neighbours_Å": [2.479, 2.495, 2.512]}, "saddle": {"mean_distance_from_Cr_to_its_12_nearest_Cu_Å": [2.558, 2.571, 2.585], "mean_distance_from_an_empty_site_of_Cu_to_its_neighbours_less_any_that_has_left_its_site_Å": [2.521, 2.534, 2.548]}, "barrier_eV": [0.762, 0.737, 0.713]}, "biaxial_strain_on_(1 1 1)_unless_another_is_named": {"strain_%": [-2.0, -1.0, 0.0, 1.0, 2.0], "stress_GPa": [-7.39, -3.45, 0.0, 3.0, 5.59], "volume_change_per_unit_strain": 1.28, "lowest_form": {"plane": ["(1 -1 -1)", "(1 -1 -1)", null, "(1 1 1)", "(1 1 1)"], "mean_distance_from_Cr_to_its_11_nearest_Cu_Å": [2.53, 2.539, 2.549, 2.563, 2.578], "mean_distance_from_an_empty_site_of_Cu_to_its_neighbours_Å": [2.469, 2.482, 2.495, 2.509, 2.523]}, "saddle": {"plane": ["(1 -1 -1)", "(1 -1 -1)", null, "(1 1 1)", "(1 1 1)"], "mean_distance_from_Cr_to_its_12_nearest_Cu_Å": [2.55, 2.561, 2.571, 2.584, 2.597], "mean_distance_from_an_empty_site_of_Cu_to_its_neighbours_less_any_that_has_left_its_site_Å": [2.508, 2.522, 2.534, 2.546, 2.558]}, "barrier_eV": [0.776, 0.76, 0.737, 0.721, 0.707]}, "uniaxial_stress_along_[1 0 0]_unless_another_is_named": {"strain_%": [-1.0, 0.0, 1.0], "stress_GPa": [-0.84, 0.0, 0.92], "volume_change_per_unit_strain": 0.17, "lowest_form": {"direction": ["[1 0 0]", null, "[0 0 1]"], "mean_distance_from_Cr_to_its_11_nearest_Cu_Å": [2.549, 2.549, 2.554], "mean_distance_from_an_empty_site_of_Cu_to_its_neighbours_Å": [2.493, 2.495, 2.496]}, "saddle": {"direction": ["[0 1 0]", null, "[0 0 1]"], "mean_distance_from_Cr_to_its_12_nearest_Cu_Å": [2.572, 2.571, 2.574], "mean_distance_from_an_empty_site_of_Cu_to_its_neighbours_less_any_that_has_left_its_site_Å": [2.532, 2.534, 2.537]}, "barrier_eV": [0.707, 0.737, 0.686]}}, "run_times": ["PBEsol relaxation and search for lower states of the perfect supercell, in the DFT code (108 atoms): 77 s on 16 vCPUs (AMD EPYC).", "PBEsol relaxation and search for lower states, in the DFT code (107 atoms): 259 s on 32 vCPUs (AMD EPYC).", "PBEsol relaxations and searches for lower states under strain of the perfect supercell, in the DFT code, 6 runs (108 atoms): 120 to 403 s each on 16 vCPUs (AMD EPYC).", "PBEsol relaxations and searches for lower states under strain, in the DFT code, 3 runs (107 atoms): 588 to 1,367 s each on 32 vCPUs (AMD EPYC).", "PBEsol saddle search, in the DFT code (107 atoms): 551 s on 32 vCPUs (AMD EPYC).", "PBEsol saddle search and search for lower states, in the DFT code (107 atoms): 421 s on 32 vCPUs (AMD EPYC).", "PBEsol saddle searches and searches for lower states under strain, in the DFT code, 3 runs (107 atoms): 723 to 2,116 s each on 32 vCPUs (AMD EPYC).", "r²SCAN relaxation and search for lower states of the perfect supercell, in the DFT code (108 atoms): 145 s on 16 vCPUs (AMD EPYC).", "r²SCAN relaxation and search for lower states, in the DFT code (107 atoms): 497 s on 32 vCPUs (AMD EPYC).", "r²SCAN saddle search and search for lower states, in the DFT code (107 atoms): 1,104 s on 32 vCPUs (Intel Xeon).", "RPBE relaxation and search for lower states of the perfect supercell, in the DFT code (108 atoms): 75 s on 16 vCPUs (AMD EPYC).", "RPBE relaxation and search for lower states, in the DFT code (107 atoms): 287 s on 32 vCPUs (Intel Xeon).", "RPBE saddle search and search for lower states, in the DFT code (107 atoms): 484 s on 32 vCPUs (Intel Xeon)."]}